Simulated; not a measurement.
{"formula": "SrBi2Ta2O9", "space_group": "Cmc2_1", "property": "a dopant's or impurity's charge states, levels and formation energy", "of": {"defect": "interstitial N"}, "series": ["Guests between the atoms in SrBi2Ta2O9 (Cmc2_1)", "N between the atoms in different crystals"], "results": {"r²SCAN": {"method": {"name": "r²SCAN supercell at one k-point, searched from several starting structures in PBEsol, with more supplied afterwards, corrected for its size, and set against HSE06's band edges, with the energies of the states that are stable or nearly so from a larger supercell of 252 atoms", "program": "VASP 6.6.1 for the supercells and the alignment of the band edges, and our DFT code for the host's permittivities, gap in HSE06 and competing phases, with our own scripts for the search, the relaxations and the size correction", "known_error": "As it's run here, against 10 measured levels of interstitials (all in Si or Ge), this method was 0.08 eV off on average, or 7% of the gap (18% at worst), where guessing mid-gap is 27% off. Any that it didn't find in the gap (2) count as at its edge. That passed our mark. The tests of the method as it's run here weren't blind: the calculation, and our rules for which values count, were refined after results on those cases had been seen, though nothing was fitted to them. Formation energies were checked only for 8 interstitial 3d metals in Si, and were 0.43 eV (16%) from measured ones on average, and mostly too low.", "formation_energies": "They are VASP's, all lowered by 0.15 eV, which is our DFT code's difference from it on single points at a charge of +3, each with its own elements. That is because VASP's PAW files here are lighter. At a charge of −1 the shifted energy still lies about 0.25 eV below our DFT code's."}, "values": {"host_band_gap_in_HSE06_eV": 3.77, "stable_charges": [5, 3, 0, -1, -3], "transition_levels": [{"charges": "+5/+3", "above_valence_band_eV": 1.49, "below_conduction_band_eV": 2.28}, {"charges": "+3/0", "above_valence_band_eV": 2.04, "below_conduction_band_eV": 1.73}, {"charges": "0/-1", "above_valence_band_eV": 2.23, "below_conduction_band_eV": 1.54}, {"charges": "-1/-3", "above_valence_band_eV": 2.88, "below_conduction_band_eV": 0.88}], "formation_energy_with_fermi_level_at_valence_band_top_eV": {"+5": -4.92, "+4": -2.91, "+3": -1.95, "+2": 0.34, "+1": 2.39, "0": 4.18, "-1": 6.4, "-3": 12.17}, "formation_energy_with_fermi_level_in_mid_gap_eV": 3.7, "growth_for_these_energies": {"favours_the_defect": "most", "chemical_potentials_from_elements_at_0_K_eV": {"N": -1.03}, "in_equilibrium_with": ["N₂ gas at 1000 K and 1 bar"]}, "unpaired_electrons": {"+5": 0, "+3": 0, "0": 1, "-1": 0, "-3": 0}, "capture_of_a_carrier": {"charge_before": 1, "captures": "electron", "zero_phonon_line_eV": 1.98, "relaxation_energy_eV": 1.38, "mean_phonon_energy_meV": 63, "huang_rhys_factor": 22.0, "classical_barrier_to_nonradiative_capture_eV": 0.06, "emission_peak_if_radiative_eV": null, "emission_width_at_300_K_eV": null}}, "bader_charges": {"method": "Bader's partition of r²SCAN's density in our DFT code, on VASP's structures and spins, in units of e. They are usually much smaller than formal charges.", "by_the_cell's_charge": {"+5": {"guest": 0.87, "nearest_neighbours": [{"element": "O", "count": 3, "mean_charge": -0.58, "in_the_perfect_crystal": -1.23}]}, "+3": {"guest": 0.48, "nearest_neighbours": [{"element": "O", "count": 2, "mean_charge": -0.63, "in_the_perfect_crystal": -1.23}]}, "0": {"guest": -0.54, "nearest_neighbours": [{"element": "O", "count": 1, "mean_charge": -0.72, "in_the_perfect_crystal": -1.25}]}, "−1": {"guest": -0.85, "nearest_neighbours": [{"element": "O", "count": 1, "mean_charge": -0.83, "in_the_perfect_crystal": -1.25}]}, "−3": {"guest": -1.47, "nearest_neighbours": [{"element": "Bi", "count": 4, "mean_charge": 1.87, "in_the_perfect_crystal": 1.98}]}}}, "second_code": {"method": "Our DFT code repeated the stable states in r²SCAN as single points on VASP's structures and spins, with its own PAW files and its own energies of the elements. It then searched each for a lower electronic state, with the spin free and the atoms held. The structures, the band edges, any change in a larger supercell and any hydrogen-like estimate are taken from the first calculation, so those aren't checked.", "levels_above_valence_band": {"(+5/+3)": {"VASP_eV": 1.49, "dft_eV": 1.56, "difference_as_percent_of_the_gap": 1.8}, "(+3/0)": {"VASP_eV": 2.04, "dft_eV": 2.12, "difference_as_percent_of_the_gap": 2.0}, "(0/−1)": {"VASP_eV": 2.23, "dft_eV": 2.24, "difference_as_percent_of_the_gap": 0.5}, "(−1/−3)": {"VASP_eV": 2.88, "dft_eV": 2.88, "difference_as_percent_of_the_gap": -0.1}}, "formation_energy_from_the_elements_in_mid_gap": {"VASP_eV": 2.82, "dft_eV": 2.67, "difference_as_percent": -5.2}, "search_by_charge": {"+5": "It found no state more than 0.05 eV lower.", "+3": "It found no state more than 0.05 eV lower.", "0": "It found no state more than 0.05 eV lower.", "−1": "It found no state more than 0.05 eV lower.", "−3": "It found no state more than 0.05 eV lower."}}, "g0w0": {"method": "Our DFT code ran G₀W₀ from r²SCAN, without spin–orbit coupling, on the host's own cell, with a k-mesh of 5×5×2, and on the defect's closed shells, with the supercell's 112 sites and one k-point. A closed shell's quasiparticle gives the level with the atoms held, and our own code corrects that for the cell's size, taking its charge as a point. VASP's energy of the relaxation that follows is added where an electron leaves, and subtracted where one arrives. A level that takes several electrons at once is the mean of its steps. These levels weren't converged in the cell's size or checked against measurements, and a d or f level can depend strongly on the functional from which G₀W₀ starts.", "host's_gap_eV": 4.11, "levels": {"(+5/+3)": {"r²SCAN's_level_as_percent_of_HSE06's_gap": 40, "G₀W₀'s_level_above_its_valence_band_eV": 1.41, "as_percent_of_its_gap": 34, "steps": [{"from_charge": 5, "to_charge": 4, "G₀W₀'s_level_with_the_atoms_held_eV": 3.58, "r²SCAN's_relaxation_energy_eV": 1.49, "change_in_a_larger_supercell_eV": 0.08}, {"from_charge": 3, "to_charge": 4, "G₀W₀'s_level_with_the_atoms_held_eV": -0.1, "r²SCAN's_relaxation_energy_eV": 0.72, "doubt": "Relaxed from its copy nearest the initial structure, the final state lies 0.06 eV lower in this supercell, so the relaxation energy is unsure by at least that difference.", "change_in_a_larger_supercell_eV": 0.02}]}, "(0/−1)": {"r²SCAN's_level_as_percent_of_HSE06's_gap": 59, "G₀W₀'s_level_above_its_valence_band_eV": 2.27, "as_percent_of_its_gap": 55, "steps": [{"from_charge": -1, "to_charge": 0, "G₀W₀'s_level_with_the_atoms_held_eV": 1.28, "r²SCAN's_relaxation_energy_eV": 0.97, "change_in_a_larger_supercell_eV": 0.02}]}}}}, "HSE06": {"method": {"name": "HSE06 supercell at one k-point, with the atoms relaxed from where r²SCAN left them after a search in PBEsol, and also from where the other hybrid did, and from the structures that were supplied afterwards, and corrected for its size, with r²SCAN's changes of energy in a larger supercell of 252 atoms", "program": "Our DFT code, after the semilocal runs in VASP 6.6.1, with our own scripts for the search, the relaxations and the size correction", "known_error": "As it's run here, against 9 measured levels of interstitials (all in Si or Ge), this method was 0.13 eV off on average, or 12% of the gap (28% at worst), where guessing mid-gap is 26% off. Any that it didn't find in the gap (2) count as at its edge. That missed our pass mark, since it lacked over a fifth of the levels. It gave no value for 1 more. The tests of the method as it's run here weren't blind: the calculation, and our rules for which values count, were refined after results on those cases had been seen, though nothing was fitted to them."}, "values": {"host_band_gap_eV": 3.76, "stable_charges": [5, 3, 0, -1, -3], "transition_levels": [{"charges": "+5/+3", "above_valence_band_eV": 1.59, "below_conduction_band_eV": 2.17}, {"charges": "+3/0", "above_valence_band_eV": 2.23, "below_conduction_band_eV": 1.53}, {"charges": "0/-1", "above_valence_band_eV": 2.23, "below_conduction_band_eV": 1.52}, {"charges": "-1/-3", "above_valence_band_eV": 2.99, "below_conduction_band_eV": 0.77}]}}, "DD-RSH-CAM": {"method": {"name": "DD-RSH-CAM supercell at one k-point, with the atoms relaxed from where r²SCAN left them after a search in PBEsol, and corrected for its size, with r²SCAN's changes of energy in a larger supercell of 252 atoms", "program": "Our DFT code, after the semilocal runs in VASP 6.6.1, with our own scripts for the search, the relaxations and the size correction", "known_error": "As it's run here, against 9 measured levels of interstitials (all in Si or Ge), this method was 0.23 eV off on average, or 20% of the gap (54% at worst), and mostly too high, where guessing mid-gap is 26% off. Any that it didn't find in the gap (2) count as at its edge. That missed our pass mark, since it lacked over a fifth of the levels. It gave no value for 1 more. The tests of the method as it's run here weren't blind: the calculation, and our rules for which values count, were refined after results on those cases had been seen, though nothing was fitted to them."}, "values": {"stable_charges": null, "transition_levels": null}}}, "agreement": "The functionals r²SCAN and HSE06 agree that this defect can turn positive (a donor level) or negative (an acceptor level), and that it is stable at a charge of +5, +3, 0, −1 and −3. A level counts here however deep it is, and needn't dope the crystal. The defect has no settled list of charges in DD-RSH-CAM. Of the levels that can be compared, (+3/0) differs most: r²SCAN and HSE06 put it 54% and 59% of the way up their gaps, and differ by 5% of the gap. Levels that aren't settled in DD-RSH-CAM are left out of this comparison, and may differ more. These results aren't independent: they share the structures that were supplied, the hybrids otherwise start from r²SCAN's structures and spins, or from each other's, and try no other charge, and r²SCAN takes HSE06's band edges.", "formation_energy_from_the_elements_in_mid_gap": {"about": "The guest comes from its element at 0 K, and any atom that it replaces returns to its own, so no compound limits their chemical potentials. The Fermi level is in the middle of HSE06's gap, and each method has its own lowest charge there. The elements have r²SCAN's structures and magnetic orders in each method, but for weak moments and moves worth under 0.05 eV, and any change that r²SCAN found in a larger supercell is added in each, unless the notes on HSE06 say otherwise. Unless it's noted otherwise, the r²SCAN and rev-vdW-DF2 values are VASP's, shifted by our DFT code's difference from it on single points in r²SCAN. The HSE06 value comes from the same code and supercells as its levels, with no dispersion forces. The rev-vdW-DF2 value comes from single points in VASP on r²SCAN's structures and spins, at each charge within 0.5 eV of the lowest in r²SCAN. HSE06's and rev-vdW-DF2's formation energies haven't been checked against measurements.", "r²SCAN": {"program": "VASP, shifted towards our DFT code", "charge": 3, "energy_eV": 2.67}, "HSE06": {"program": "our DFT code", "charge": 3, "energy_eV": 2.46, "by_charge_with_fermi_level_at_valence_band_top_eV": {"+5": -6.36, "+3": -3.18, "0": 3.51, "−1": 5.75, "−3": 11.72}}, "rev-vdW-DF2": {"program": "VASP, shifted towards our DFT code", "charge": 3, "energy_eV": 2.53}, "agreement": {"on_the_sign": "they agree", "spread_eV": 0.21, "spread_as_percent_of_the_mean_size": 8}}, "explaining_quantities": {"about": "These are for the first supercell, and the charges that came out stable, except those whose energy is only an estimate. Each functional relaxes from the last one's structure, and stops once it's predicted to gain under 8 meV more (16 in r²SCAN, after its first step), so distances may be a few hundredths of an Å off its own minimum, or still the last one's. One k-point can split bonds that should be equal, by as much as 6% for a soft centre in a narrow gap, and so a splitting of that size doesn't show a real distortion. A guest's move off its site may be false too. Orbitals are Kohn–Sham ones at the supercell's one k-point, which misses the band edges, and count from that functional's own valence-band top with no correction for the cell's charge, so they aren't transition levels. The nearest atoms needn't all be bonded.", "host_band_edges_on_r²SCAN's_structure_with_the_mean_potentials_aligned": {"r²SCAN": {"valence_band_top_eV": 0.0, "conduction_band_bottom_eV": 2.92}, "HSE06": {"valence_band_top_eV": -0.57, "conduction_band_bottom_eV": 3.2}}, "host_static_permittivity_in_r²SCAN_principal_values": [65.8, 75.7, 85.4], "r²SCAN": {"moments_and_shares": "within VASP's atomic spheres", "by_charge": {"+5": {"nearest_atoms_Å": {"O": [1.25, 1.27, 1.27], "Bi": [2.85]}, "largest_move_of_a_host_atom_Å": 1.23, "the_cell's_moment_μB": 0, "highest_filled_orbital": {"eV": -0.09, "percent_on_the_guest": 0}, "lowest_empty_orbital": {"eV": 2.06, "percent_on_the_guest": 41}}, "+3": {"nearest_atoms_Å": {"O": [1.24, 1.27, 2.72], "Bi": [2.39]}, "largest_move_of_a_host_atom_Å": 1.03, "the_cell's_moment_μB": 0, "highest_filled_orbital": {"eV": 0.02, "percent_on_the_guest": 5}, "lowest_empty_orbital": {"eV": 2.22, "percent_on_the_guest": 42}}, "0": {"nearest_atoms_Å": {"O": [1.36], "Ta": [2.08], "Bi": [2.48, 2.5]}, "largest_move_of_a_host_atom_Å": 1.05, "the_cell's_moment_μB": 1, "moment_on_the_guest_μB": 0.38, "highest_filled_orbital": {"eV": 0.64, "percent_on_the_guest": 30}, "lowest_empty_orbital": {"eV": 2.1, "percent_on_the_guest": 32}}, "-1": {"nearest_atoms_Å": {"O": [1.47], "Ta": [2.02], "Bi": [2.34, 2.36]}, "largest_move_of_a_host_atom_Å": 1.13, "the_cell's_moment_μB": 0, "highest_filled_orbital": {"eV": 1.16, "percent_on_the_guest": 28}, "lowest_empty_orbital": {"eV": 3.25, "percent_on_the_guest": 0}}, "-3": {"nearest_atoms_Å": {"Bi": [2.2, 2.24, 2.25, 2.34]}, "largest_move_of_a_host_atom_Å": 2.98, "the_cell's_moment_μB": 0, "highest_filled_orbital": {"eV": 0.33, "percent_on_the_guest": 6}, "lowest_empty_orbital": {"eV": 3.18, "percent_on_the_guest": 0}}}}, "HSE06": {"moments_and_shares": "Hirshfeld's and Voronoi's, in our DFT code", "by_charge": {"+5": {"nearest_atoms_Å": {"O": [1.22, 1.23, 1.25, 2.87]}, "largest_move_of_a_host_atom_Å": 1.33, "the_cell's_moment_μB": 0, "highest_filled_orbital": {"eV": -0.08, "percent_on_the_guest": 0}, "lowest_empty_orbital": {"eV": 3.56, "percent_on_the_guest": 35}}, "+3": {"nearest_atoms_Å": {"O": [1.23, 1.23, 2.83], "Bi": [2.42]}, "largest_move_of_a_host_atom_Å": 1.04, "the_cell's_moment_μB": 0, "highest_filled_orbital": {"eV": 0.11, "percent_on_the_guest": 11}, "lowest_empty_orbital": {"eV": 3.75, "percent_on_the_guest": 38}}, "0": {"nearest_atoms_Å": {"O": [1.33], "Ta": [2.06], "Bi": [2.46, 2.52]}, "largest_move_of_a_host_atom_Å": 1.07, "the_cell's_moment_μB": 1, "moment_on_the_guest_μB": 0.47, "highest_filled_orbital": {"eV": 0.68, "percent_on_the_guest": 33}, "lowest_empty_orbital": {"eV": 3.13, "percent_on_the_guest": 37}}, "-1": {"nearest_atoms_Å": {"O": [1.44], "Ta": [2.01], "Bi": [2.31, 2.34]}, "largest_move_of_a_host_atom_Å": 1.14, "the_cell's_moment_μB": 0, "highest_filled_orbital": {"eV": 1.23, "percent_on_the_guest": 33}, "lowest_empty_orbital": {"eV": 4.13, "percent_on_the_guest": 0}}, "-3": {"nearest_atoms_Å": {"Bi": [2.17, 2.22, 2.23, 2.37]}, "largest_move_of_a_host_atom_Å": 2.96, "the_cell's_moment_μB": 0, "highest_filled_orbital": {"eV": 0.28, "percent_on_the_guest": 24}, "lowest_empty_orbital": {"eV": 4.06, "percent_on_the_guest": 0}}}}}, "structure": {"host": {"relaxed_in": "r²SCAN", "relaxed_by": "our DFT code", "cell": {"a": 25.143, "b": 5.553, "c": 5.558}, "sites": [["Sr", "4a", 0, 0.2478, 0], ["Bi", "8b", 0.1999, 0.2819, 0.0875], ["Ta", "8b", 0.0833, 0.2521, 0.4973], ["O", "4a", 0, 0.2068, 0.4833], ["O", "8b", 0.0675, 0.4914, 0.7453], ["O", "8b", 0.0836, 0.0127, 0.2263], ["O", "8b", 0.1567, 0.317, 0.4776], ["O", "8b", 0.2503, 0.0204, 0.2961]], "starting_structure": "a measured one from the Crystallography Open Database"}, "defect_in_r²SCAN": {"supercell_vectors_Å": [[0.0, 0.0, -11.117], [0.0, 11.105, -5.558], [12.571, -2.776, 0.0]], "the_16_nearest_atoms_from_the_guest_by_charge_Å": {"+5": [["O", -0.4, -1.13, -0.37], ["O", 0.97, 0.12, 0.8], ["O", -0.58, 1.04, -0.43], ["Bi", 0.59, 0.09, -2.79], ["O", -1.19, 1.3, 2.26], ["O", -1.15, -1.52, 2.32], ["Bi", -2.69, -0.31, 1.36], ["Bi", 0.19, 2.79, 1.37], ["Ta", 3.26, -0.15, 0.63], ["O", 2.94, -1.41, -0.86], ["Bi", 0.2, -3.14, 1.25], ["O", 1.21, 2.27, -2.46], ["O", 3.31, 1.3, -0.75], ["O", -1.1, -1.54, -3.27], ["O", -1.09, 1.24, -3.44], ["Bi", -0.01, 0.11, 3.82]], "+3": [["O", 0.45, 0.52, 1.03], ["O", 0.44, 0.45, -1.1], ["Bi", -1.69, -1.69, 0.12], ["O", -2.18, 1.52, -0.6], ["O", -0.05, -2.45, 1.32], ["O", 0.06, -2.5, -1.46], ["O", 2.48, -1.53, -0.49], ["Bi", 1.8, 2.36, 0.08], ["O", -2.19, -0.8, 2.19], ["Bi", 1.52, -1.42, -2.64], ["O", 0.2, 3.07, -1.54], ["O", 0.23, 3.27, 1.27], ["Bi", -1.19, 1.87, -2.74], ["Bi", 1.39, -1.29, 3.04], ["Bi", -1.21, 1.6, 3.15], ["Bi", 1.34, -3.66, 0.15]], "0": [["O", 0.02, -1.0, 0.93], ["Ta", -1.94, -0.67, 0.31], ["Bi", 1.21, -0.4, -2.13], ["Bi", 1.21, 2.07, 0.72], ["O", -2.3, 0.79, -1.13], ["O", 2.45, 0.9, -0.87], ["O", -2.25, 0.68, 1.67], ["O", -1.77, -1.99, -1.17], ["O", 2.37, 0.66, 1.91], ["O", 0.02, 1.73, -2.6], ["O", 2.36, -1.9, -0.82], ["O", 0.03, 1.75, 2.92], ["O", -2.16, -2.16, 1.63], ["Bi", 1.14, -0.46, 3.5], ["Ta", -1.83, 2.1, -2.48], ["O", 2.4, -2.12, 1.97]], "-1": [["O", -0.01, -1.09, 0.98], ["Ta", -1.87, -0.67, 0.32], ["Bi", 1.06, -0.43, -2.04], ["Bi", 1.06, 1.98, 0.71], ["O", -2.3, 0.78, -1.11], ["O", 2.39, 0.88, -0.88], ["O", -2.31, 0.66, 1.69], ["O", -1.83, -2.01, -1.16], ["O", 2.32, 0.63, 1.9], ["O", -0.01, 1.71, -2.59], ["O", 2.32, -1.92, -0.82], ["O", -0.02, 1.7, 2.9], ["O", -2.2, -2.16, 1.64], ["Bi", 1.09, -0.5, 3.45], ["Ta", -1.86, 2.09, -2.48], ["O", 2.38, -2.14, 1.97]], "-3": [["Bi", 1.3, -1.09, -1.41], ["Bi", 1.38, 1.0, 1.46], ["Bi", -1.24, 1.48, -1.14], ["Bi", -1.17, -1.5, 1.37], ["O", 0.07, -2.77, 0.0], ["O", -0.06, -0.1, 2.81], ["O", 0.01, 2.88, -0.02], ["O", -0.04, -0.06, -2.9], ["O", 2.96, 0.04, -0.1], ["O", -2.32, 1.73, 1.07], ["O", 2.29, -1.18, 1.85], ["O", 2.29, 1.09, -2.09], ["O", -2.33, -1.78, -1.58], ["O", 0.02, 2.7, -2.78], ["O", 0.01, 2.7, 2.82], ["O", 0.01, -2.85, 2.76]]}}}, "notes": {"on all the methods": ["Charges from +5 to −3 were calculated, in a supercell of 112 atoms whose images lie 11.1 Å apart. There, at one mean-value k-point, away from Γ, VASP relaxed 246 defect structures with PBEsol, and then, with r²SCAN, the best at each charge that the defect held. A relaxation stops, often at its first step in the second functional, once it is predicted to gain under 4 meV more in the first or 8 meV in the second (16 after its first step), and that gain is counted. One that runs out of steps may have up to 50 meV left. The size correction (after Kumagai and Oba) uses a static permittivity of 66 to 85 by axis. Of the structures in PBEsol, 96 began from random places, at charges of +5, +4, +3, +2, +1, 0, −1 and −3, and 21 of these came to no usable end. Where PBEsol left other forms near the best there, the lowest few were relaxed in r²SCAN too. Last, eleven in PBEsol began from the best structure of a nearby charge. That stage, with its finds carried to nearby charges, lowered the first supercell's own state by 0.29 eV at +3, 0.32 eV at +2 and 0.10 eV at +1. Since the first supercell's size can decide between close structures, one more of them, at a charge of −3, was relaxed in r²SCAN in a larger one too. No clearly lower state came of that. After all that, one more structure was supplied, since other runs of ours suggested a lower state or a further stable charge. At −3 there was one that we had reached by relaxations, at this charge or others, from a starting structure with the guest in a host atom's place and that atom beside it. That one was relaxed in r²SCAN in the first supercell and, if it was sound there, in the larger one, which decides. That lowered r²SCAN's own state by 0.70 eV at −3. Each form that we had reached so was also tried in PBEsol at any nearby charge where it seemed promising, and only the best were supplied.", "But for what was supplied, only its likeliest places and some random ones were calculated, so a lower one may have been missed.", "A guest that takes a host atom's site, and leaves that atom between the others, can count as this defect too, but the search often misses such forms. The values aren't compared with those of the two as separate defects, which may cost less.", "Every value leaves out spin–orbit coupling, which in r²SCAN narrows the host's gap by 0.02 eV (1%).", "The host was relaxed with its symmetry kept. On a coarser k-mesh that both codes took, VASP's gap with the supercell's PAW files differs from our DFT code's in HSE06 by −0.061 eV (−1.6%), and in DD-RSH-CAM by −0.062 eV (−1.4%). The conduction-band bottom is set by our DFT code's gap, so depths below it from VASP's cells would change by as much against VASP's own.", "DD-RSH-CAM's share of exact exchange comes from the electronic permittivity in r²SCAN, and wasn't made self-consistent. Fitted to the screening in the random-phase approximation on r²SCAN's bands, its inverse range is 1.40 Å⁻¹.", "The search can still miss a lower structure. In 91 settled defects of a random sample, twelve further random starting structures at each charge that they held lowered the least energy at some Fermi level by over 0.1 eV in 11, in r²SCAN's first supercell. The median of those falls was 0.4 eV (17% of the gap), and the largest 1.9 eV. Counting unstable charges too, 27 of 424 states fell by over 0.1 eV. This record's values include no such further random structures.", "At a charge of +3, +2 and +1, the stage with random starts replaced the search's earlier state, for a gain of under 0.5 eV. That earlier state didn't go on to any larger supercell or hybrid, where it could be the lower. ", "To scale any error here, 0.1 eV is 2.7% of this crystal's gap in HSE06. The tests and other runs of ours that the methods' notes cite mostly used earlier builds of the programs."], "on r²SCAN": ["Aligned by the mean electrostatic potential, HSE06's valence-band top lies 0.57 eV below r²SCAN's, and its conduction-band bottom 0.28 eV above r²SCAN's, whose gap is 2.92 eV with the supercell's settings. Unless it is said below, a deep level stays put while those edges move, so its depth changes by that edge's shift.", "With r²SCAN, VASP also relaxed the states that are stable or nearly so in a larger supercell, of 252 atoms whose images lie 15.1 Å apart, and corrected them likewise. That changed their energies by −0.12 eV at +5, −0.04 eV at +4, −0.02 eV at +3, −0.02 eV at +2, −0.05 eV at +1, −0.02 eV at 0, 0.00 eV at −1, 0.00 eV at −2 and +0.03 eV at −3. The results include those changes, while the structures and the relaxation that follows a capture are the first cell's. Any other charge takes the change of the nearest one that was repeated. Counting from the valence-band top, the first cell alone gave (+5/+3) at 1.44 eV; (+3/0) at 2.04 eV; (0/−1) at 2.21 eV; (−1/−3) at 2.87 eV.", "The level (+5/+3) takes more than one electron at once (negative U), and there the charge +4 lies 0.52 eV higher. The level (+3/0) takes more than one electron at once (negative U), and there the charge +2 lies 0.25 eV higher and +1 lies 0.25 eV higher. The level (−1/−3) takes more than one electron at once (negative U), and there the charge −2 lies 1.51 eV higher.", "At a charge of −3, it has 4 Bi at 2.20 to 2.34 Å, and one O atom has moved 3.0 Å away from it. At a charge of −1, it has 1 O at 1.47 Å, and one O atom has moved 1.1 Å away from it. At a charge of 0, with one unpaired electron and 72% of the atoms' spin on one N and one O, it has 1 O at 1.36 Å, and one O atom has moved 1.0 Å away from it. At a charge of +3, it has 2 O at 1.24 to 1.27 Å, and one Bi atom has moved 1.0 Å away from it. At a charge of +5, it has 3 O at 1.26 Å, and one Bi atom has moved 1.2 Å away from it.", "From its element at 0 K, whatever else that would form, it costs 1.03 eV less.", "At a charge of +1 the defect can capture an electron from the conduction-band bottom, which frees 1.98 eV. The atoms then move, by 4.1 amu^½ Å in mass-weighted distance, and give 1.38 eV to phonons, so the emission peaks at 0.59 eV. Of that relaxation, 0.29 eV is the correction for the cell's size, mostly for the ions' polarisation beyond it. The motion and its forces are only those within the cell. By the forces that set off that motion, the phonons' mean energy is 63 meV, and so the Huang–Rhys factor is 22. That makes the band 0.69 eV wide at half its height in the cold, and 0.76 eV at 300 K. The two states' parabolas cross 0.06 eV up, which is the classical barrier to capture without light. Any error in HSE06's gap passes into these energies. This capture is at the level (+1/0), 1.79 eV above the valence-band top and 1.98 eV below the conduction-band bottom. That isn't among the levels above, since the state at a charge of +1 misses being stable by 0.25 eV where it comes nearest. In that state, with two unpaired electrons and 77% of the atoms' spin on one N and one O, it has 1 O at 1.27 Å, and one O atom has moved 1.1 Å away from it. Stiff modes rule the phonons' mean energy, so the Huang–Rhys factor is a lower bound. By these energies so much of what the capture frees goes to phonons that it would hardly give light, so its peak and width are only for information. In our tests of an earlier version of this method in GaN, emission peaks were 0.15 to 0.9 eV too low, or 4 to 26% of its gap.", "At a charge of +5 the correction for the cell's size is 0.8 eV. It takes the charge as a point, and hasn't been tested here at so high a charge, so what rests on that state is less sure than usual.", "With the Fermi level at the valence-band top, the formation energy is 10.80 eV at a charge of −2. By these runs that charge is never stable.", "N₂ is taken as no richer than at 1000 K and 1 bar, and all else is at 0 K. With the Fermi level less than 0.98 eV above the valence-band top its energy is below zero, so it would form until it had pushed the Fermi level back.", "In such a compound of Bi and Ta, HSE06's gap may be too wide as well as too narrow, and the levels' depths err with it. The edges' error also passes into the formation energies of charged states, and of those with a shallow or localised carrier.", "The chemical potentials rest on energies at 0 K in r²SCAN, by our DFT code, of the elements, the host and any competing phases, each relaxed within its symmetry and searched for lower magnetic states in small cells. Those phases were picked from lists of known and predicted crystals by earlier calculations and learned potentials' estimates, so one may have been missed. Unmeasured cells that seem to be only the host with a little of the guest weren't counted.", "At a charge of −3 it has in effect taken one O's site in the first supercell, so the atom without a site is the host's.", "Only the nearest neighbours are listed, so longer bonds may be left out."], "on HSE06": ["Our DFT code then relaxed the perfect cell and eleven of the defect's structures in HSE06, on the same lattice. The perfect cell's atoms moved by up to 0.07 Å, which gained 0.29 eV, and the defect's structures were given the same moves beforehand. The valence-band top and the gap of 3.76 eV are HSE06's by our DFT code for the crystal's own cell, whose atoms were relaxed likewise, but on a k-mesh and with its symmetry kept. That narrowed the gap by 0.01 eV.", "At each structure's end our DFT code searched for a lower electronic state, with the net spin free. The atoms were held in that search, so it can miss a state that is lower only once they have moved. For the states that count it found none more than 0.03 eV lower.", "At a charge of +3 the defect was also relaxed from the structure and spin that it has in DD-RSH-CAM, which gave the state that counts, whose gain on relaxing is from there. Last, this hybrid relaxed the defect straight from each supplied structure. At −3 that gave the state that counts, whose gain on relaxing is from there.", "With r²SCAN, VASP also relaxed the states that are stable or nearly so in a larger supercell, of 252 atoms whose images lie 15.1 Å apart, and corrected them likewise. That changed their energies by −0.12 eV at +5, −0.04 eV at +4, −0.02 eV at +3, −0.02 eV at +2, −0.05 eV at +1, −0.02 eV at 0, 0.00 eV at −1, 0.00 eV at −2 and +0.03 eV at −3. HSE06 wasn't run in that cell, and its energies at those charges are given the same changes. Any other charge takes the change of the nearest one that was repeated.", "As the Fermi level rises through the gap, the defect's charge goes from +5 to +3, then 0, then −1, then −3. (+5/+3) lies 1.59 eV above the valence-band top and 2.17 eV below the conduction-band bottom. It takes more than one electron at once (negative U), and there the charge +4 lies 0.75 eV higher. (+3/0) lies 2.23 eV above the valence-band top and 1.53 eV below the conduction-band bottom. It takes more than one electron at once (negative U), and there the charge +2 lies 0.47 eV higher and +1 lies 0.46 eV higher. (0/−1) lies 2.23 eV above the valence-band top and 1.52 eV below the conduction-band bottom. (−1/−3) lies 2.99 eV above the valence-band top and 0.77 eV below the conduction-band bottom. It takes more than one electron at once (negative U), and there the charge −2 lies 1.80 eV higher.", "Counting from the valence-band top, the study from r²SCAN's energies, in HSE06's gap of 3.77 eV on r²SCAN's structure, has (+5/+3) at 1.49 eV; (+3/0) at 2.04 eV; (0/−1) at 2.23 eV; (−1/−3) at 2.88 eV.", "At a charge of −3, it has 4 Bi at 2.17 to 2.37 Å, and one O atom has moved 3.0 Å away from it. At a charge of −1, it has 1 O at 1.44 Å, and one O atom has moved 1.1 Å away from it. At a charge of 0, with one unpaired electron and 75% of the atoms' spin on one N and one O, it has 1 O at 1.33 Å, and one O atom has moved 1.1 Å away from it. At a charge of +3, it has 2 O at 1.23 Å, and one Bi atom has moved 1.0 Å away from it. At a charge of +5, it has 3 O at 1.22 to 1.25 Å, and one Bi atom has moved 1.3 Å away from it.", "The defect's own relaxation in HSE06 gained 0.41 eV at +5, 0.34 eV at +4, 0.17 eV at +3, 0.30 eV at +2, 0.06 eV at +1, 0.05 eV at 0, 0.04 eV at −1, 0.07 eV at −2 and 0.10 eV at −3.", "The following capture's numbers are only for information, and aren't settled, since one of its two states isn't counted as stable. At a charge of +1 the defect can capture an electron from the conduction-band bottom, which frees 1.99 eV. The atoms then move, by 4.0 amu^½ Å in mass-weighted distance, and give 1.53 eV to phonons, so the emission peaks at 0.46 eV. Of that relaxation, 0.30 eV is the correction for the cell's size, mostly for the ions' polarisation beyond it. The motion and its forces are only those within the cell. By the forces that set off that motion, the phonons' mean energy is 72 meV, and so the Huang–Rhys factor is 21. That makes the band 0.78 eV wide at half its height in the cold, and 0.83 eV at 300 K. The two states' parabolas cross 0.03 eV up, which is the classical barrier to capture without light. Any error in HSE06's gap passes into these energies. This capture is at the level (+1/0), 1.77 eV above the valence-band top and 1.99 eV below the conduction-band bottom. That isn't among the levels above, since the state at a charge of +1 misses being stable by 0.46 eV where it comes nearest. In that state, with two unpaired electrons and 77% of the atoms' spin on one N and one O, it has 1 O at 1.24 Å, and one O atom has moved 1.1 Å away from it.", "At a charge of +5 the correction for the cell's size is 0.5 eV. It takes the charge as a point, and hasn't been tested here at so high a charge, so what rests on that state is less sure than usual.", "In such a compound of Bi and Ta, HSE06's gap may be too wide as well as too narrow, and the levels' depths err with it.", "At a charge of −3 it has in effect taken one O's site in the first supercell, so the atom without a site is the host's.", "Only the nearest neighbours are listed, so longer bonds may be left out."], "on DD-RSH-CAM": ["Our DFT code then relaxed the perfect cell and nine of the defect's structures in DD-RSH-CAM, on the same lattice. The perfect cell's atoms moved by up to 0.13 Å, which gained 1.07 eV, and the defect's structures were given the same moves beforehand. The valence-band top and the gap of 4.43 eV are DD-RSH-CAM's by our DFT code for the crystal's own cell, whose atoms were relaxed likewise, but on a k-mesh and with its symmetry kept. That narrowed the gap by 0.03 eV. DD-RSH-CAM's share of exact exchange falls from 100% at short range to 19% at long range, which is the inverse of the crystal's electronic permittivity, and is half way between at 0.3 Å. Where a band edge is made of d levels whose shell isn't full, DD-RSH-CAM's gap can be far too wide: by 1 to 3 eV in the monoxides from MnO to NiO (Liu et al., 2020, J. Phys.: Condens. Matter 32, 015502). In our tests it is 0.7 eV too wide in TiO₂, whose shell is empty, and in LiCoO₂, whose cobalt has no moment, it is 6.5 eV where HSE06 gives 4.2.", "At each structure's end our DFT code searched for a lower electronic state, with the net spin free. The atoms were held in that search, so it can miss a state that is lower only once they have moved. For the states that count it found none more than 0.03 eV lower.", "This hybrid was run on no supplied structure.", "With r²SCAN, VASP also relaxed the states that are stable or nearly so in a larger supercell, of 252 atoms whose images lie 15.1 Å apart, and corrected them likewise. That changed their energies by −0.12 eV at +5, −0.04 eV at +4, −0.02 eV at +3, −0.02 eV at +2, −0.05 eV at +1, −0.02 eV at 0, 0.00 eV at −1, 0.00 eV at −2 and +0.03 eV at −3. DD-RSH-CAM wasn't run in that cell, and its energies at those charges are given the same changes. Any other charge takes the change of the nearest one that was repeated. But the hybrid's state takes −0.01 eV at −3 instead, which is r²SCAN's change for another of its structures or spins.", "Its levels in DD-RSH-CAM aren't settled, since not every run finished soundly.", "Counting from the valence-band top, the study from r²SCAN's energies, in HSE06's gap of 3.8 eV, has (+5/+3) at 1.49 eV; (+3/0) at 2.04 eV; (0/−1) at 2.23 eV; (−1/−3) at 2.88 eV. That puts (+5/+3) 2.28 eV, (+3/0) 1.73 eV, (0/−1) 1.54 eV and (−1/−3) 0.88 eV below HSE06's conduction-band bottom.", "These further numbers aren't settled. By DD-RSH-CAM's own states, at +5, +3, +1, 0, −1, −2 and −3, (+5/+3) lies 2.06 eV above the valence-band top, (+3/0) lies 1.69 eV below the conduction-band bottom, (0/−1) lies 1.66 eV below the conduction-band bottom and (−1/−3) lies 0.50 eV below the conduction-band bottom."]}, "run_times": ["HSE06 single point, with a search for lower states, in our DFT code, 2 runs (112 to 113 atoms): 1,258 to 3,200 s each on 8 vCPUs (AMD EPYC, Intel Xeon).", "HSE06 relaxation, with a search for lower states, in our DFT code, 12 runs (112 to 113 atoms): 1,532 to 8,802 s each on 8 vCPUs (AMD EPYC, Intel Xeon).", "HSE06 band edges of the host in our DFT code (28 atoms): 61 s on 16 vCPUs (AMD EPYC).", "HSE06 relaxation of the host's own cell in our DFT code (28 atoms): 318 s on 8 vCPUs (AMD EPYC).", "HSE06 band edges of the host in our DFT code (28 atoms): 111 s on 8 vCPUs (AMD EPYC).", "DD-RSH-CAM single point, with a search for lower states, in our DFT code (112 atoms): 2,037 s on 8 vCPUs (AMD EPYC).", "DD-RSH-CAM relaxation, with a search for lower states, in our DFT code, 9 runs (112 to 113 atoms): 2,692 to 15,334 s each on 8 vCPUs (AMD EPYC, Intel Xeon).", "DD-RSH-CAM band edges of the host in our DFT code (28 atoms): 129 s on 16 vCPUs (AMD EPYC).", "DD-RSH-CAM relaxation of the host's own cell in our DFT code (28 atoms): 524 s on 8 vCPUs (AMD EPYC).", "DD-RSH-CAM band edges of the host in our DFT code (28 atoms): 783 s on 8 vCPUs (Intel Xeon).", "DD-RSH-CAM relaxation, with a search for lower states, in our DFT code, which ended unfinished, 2 runs: 21,606 s each on 8 vCPUs (Intel Xeon).", "HSE06 relaxation, with a search for lower states, in our DFT code (113 atoms): 34 s on one H100.", "HSE06 single point of a reference in our DFT code (2 atoms): 6 s on 8 vCPUs (AMD EPYC).", "r²SCAN single point, with a search for lower states, in our DFT code, 6 runs (112 to 113 atoms): 255 to 762 s each on 8 vCPUs (AMD EPYC 9755, Intel Xeon).", "r²SCAN single point of a reference in our DFT code (2 atoms): 3 s on 8 vCPUs (AMD EPYC).", "G₀W₀ of the host in our DFT code (28 atoms): 226 s on 16 vCPUs (AMD EPYC).", "G₀W₀ of a doped supercell in our DFT code, 3 runs (113 atoms): 214 to 250 s each on 16 vCPUs (AMD EPYC, Intel Xeon)."]}